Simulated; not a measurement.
{"formula": "AlCrNbO6", "space_group": "P4_2nm", "property": "magnetic ordering temperature, exchange couplings and magnons", "method": {"name": "r²SCAN+U (U = 1 eV on Cr) fit to collinear orders' energies, with a classical Monte Carlo", "program": "The DFT code and UppASD 6.0.2", "known_error": "On oxides and fluorides with a U it was mostly too low, and came within a quarter of the measured ordering temperature for 7 of 9 in our first test but only 1 of 11 in a second, where it gave 0.1 to 2 times the measured one, and it was far too high for a ferromagnetic iodide."}, "notes": ["The couplings are from the energies of collinear orders, with the relaxed crystal held. 14 runs were made, in cells of up to 36 atoms. The k-meshes have 50 to 100 points.", "The Curie–Weiss temperature is much rougher than an ordering temperature, and can have the wrong sign where couplings compete.", "A coupling's neighbours are the number of such pairs that an atom of its first site has, on average.", "With the same couplings, quantum spins S would have mean-field and Curie–Weiss temperatures (S + 1)/S times as large as these classical ones.", "With a U the couplings and magnons may still be too strong. Classical spins order too low, which can hide that in the temperature.", "The remaining notes are on the crystal's structure and ground state.", "r²SCAN+U can choose the wrong magnetic order, or give one to a crystal that really has none."], "structure": {"cell": {"a": 4.517, "c": 8.835}, "sites": [["Al", "2a", 0, 0, 0], ["Cr", "2a", 0, 0, 0.3311], ["Nb", "2a", 0, 0, 0.6613], ["O", "4c", 0.1901, 0.1901, 0.1656], ["O", "4c", 0.2021, 0.2021, 0.8377], ["O", "4c", 0.2031, 0.2031, 0.4977]], "relaxed_in": "r²SCAN+U (U = 1 eV on Cr)", "starting_structure": "a calculated one from the Alexandria database"}, "values": {"curie_temperature_K": 22, "mean_field_temperature_K": 28, "curie_weiss_temperature_K": 28, "model_keeps_the_order": true, "magnon_bandwidth_meV": 13, "spin_wave_stiffness_meV_Å2": 29, "exchange_stiffness_pJ_per_m": 0.26, "mean_spins_with_what_they_induce_μB": {"Cr": 2.0}, "chief_couplings": [{"pair": "Cr–Cr", "distance_Å": 4.52, "neighbours": 4, "J_meV": 0.39}, {"pair": "Cr–Cr", "distance_Å": 5.45, "neighbours": 4, "J_meV": 1.21}, {"pair": "Cr–Cr", "distance_Å": 5.45, "neighbours": 4, "J_meV": 0.27}, {"pair": "Cr–Cr", "distance_Å": 6.39, "neighbours": 2, "J_meV": -0.09}, {"pair": "Cr–Cr", "distance_Å": 8.84, "neighbours": 2, "J_meV": -0.02}]}, "ground_state": {"method": "r²SCAN+U", "program": "dft", "energy_above_hull_meV_per_atom": 71, "magnetic_order": "ferromagnetic"}, "notes_on_the_results": {"notes": ["They are fitted to E = −Σ J e·e over pairs of unit vectors, so a positive J favours parallel spins. There are 5 couplings, out to 8.8 Å, which take in those of longer bonds. The fit has no separate term for 3 bonds within that reach, the shortest at 6.39 Å, so their couplings are either missing or taken in by others. The fit misses the energies by 0.02 meV per spin, where those energies span 6.4 meV per spin.", "All of one atom's couplings add up to: Cr +7.28 meV.", "In the model this order is stable against every small turn, so no spiral, canting or other order lies lower.", "The magnons are from linear spin-wave theory without anisotropy. Their stiffness is the geometric mean of three principal values that run from 21 to 56 meV Å².", "The remaining notes are on the crystal's structure and ground state.", "In our tests on oxides of tetravalent or pentavalent Cr, so narrow a gap in r²SCAN with a U was typically a quarter of HSE06's. So it may be several times too narrow, though the only one that we could set against measurement was too wide."]}, "run_times": {"this_property": ["r²SCAN+U single point, 2 runs (18 atoms, 100 k-points, spin-polarised): 22 to 30 s each on 4 vCPUs (AMD EPYC).", "r²SCAN+U single point, 12 runs (36 atoms, spin-polarised): from 19 s (50 k-points) to 40 s (60 k-points) on 16 vCPUs (AMD EPYC), summing to 5.5 min.", "UppASD, classical Heisenberg Monte Carlo temperature scan with the model's ground state and spin waves (2 spins and 16 couplings per cell, supercells of some thousands of spins): 19 s on 16 vCPUs (AMD EPYC).", "Together these used 97 vCPU-minutes."]}}